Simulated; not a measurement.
{"formula": "Ba2RhSb", "space_group": "Amm2", "property": "Bader charges", "method": {"name": "r²SCAN+rVV10, with Bader's analysis of the density", "program": "our DFT code", "known_error": "In our tests on over 100 crystals, our DFT code's and VASP's mean charges of an element differed by 0.01 e in the median, and by about 0.3 e at most, in perchlorates, where our DFT code's match a calculation with all the electrons."}, "notes": ["A Bader charge is not an oxidation state: in a salt it's usually smaller, and in an alloy it also counts how the atoms share the space.", "Our own script averages the atoms' charges, and gives any maximum of the density on a bond between two like atoms of a non-metal or metalloid to those atoms.", "Electrons between the atoms, as in an electride, count as an atom's unless the density has a maximum there.", "The values leave out spin–orbit coupling."], "values": {"mean_charges_e": {"Ba": 1.15, "Rh": -1.19, "Sb": -1.11}, "mean_basin_volumes_Å3": {"Ba": 30.7, "Rh": 33.6, "Sb": 38.7}}, "structure": {"cell": {"a": 4.823, "b": 5.018, "c": 11.06}, "sites": [["Ba", "2a", 0, 0, 0], ["Ba", "2b", 0.5, 0, 0.294], ["Rh", "2a", 0, 0, 0.6997], ["Sb", "2b", 0.5, 0, 0.6009]], "relaxed_in": "r²SCAN+rVV10", "starting_structure": "a calculated one from the Alexandria database"}, "ground_state": {"method": "r²SCAN+rVV10", "program": "our DFT code", "energy_above_hull_meV_per_atom": 146, "magnetic_order": "none"}, "run_times": {"this_property": ["Our DFT code, r²SCAN+rVV10 single point with Bader charges (4 atoms, 1,512 k-points): 25 s on 16 vCPUs (Intel Xeon)."]}}